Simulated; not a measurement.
{"material": "amorphous C₅₈Si₃₆H₆ at 2.728 g/cm³", "family": "covalent amorphous films", "design": {"base": "C", "second": "H", "second_percent": 6, "third": "Si", "third_percent": 36, "fourth": null, "fourth_percent": 0, "packing": 103}, "nominal_atomic_percent": {"C": 58.0, "H": 6.0, "Si": 36.0}, "method": "One cell of this glass, which learned potentials quenched from the melt and DFT then relaxed. One cell's values scatter about the glass's. Springs hindered gas molecules from forming while it was hot, and where there is Si they also hinder any O from bonding to C or H. The density is an input. So fast a quench leaves far more dangling bonds than a real film has, and the composition may really crystallise or unmix. VASP then calculated the cells in r²SCAN+rVV10 at one k-point, without spin. A cell counts as relaxed if no force is over 0.15 eV/Å. A learned potential proposes how the ions follow a strain or a field, and directions in which it slides are pinned. That can leave one cell's modulus a fifth too high. The moduli are Voigt's averages, an upper bound. Neighbours are counted within 0.4 Å of the sum of their covalent radii but not across four-membered rings, and their means are over the atoms other than hydrogen. The mean bond length averages each kind of bond's median, and leaves out bonds to hydrogen. The formation energy is from the elements' crystals and molecules, whose runs had their own cutoff and k-meshes, with no correction. The electrons' responses are plain r²SCAN's. The spectrum is of independent electrons on a finer mesh, with the empty bands raised by HSE06's shift. The index is at 633 nm, from ε∞ in a finite field, with that spectrum's dispersion. A defect's absorption can pull a cell's index below √ε∞.", "check_against_measurements": {"summary": "Against measurements on deposited films, at their measured densities, this method's mean error, and its root-mean-square error in a change, were: Young's modulus 15% high and 31% (9 cases, and 4 with no value); index 31% high and 76% (10 cases, and 7 with no value); dielectric constant κ 4% low and 23% (13 cases, and 1 with no value). Over amorphous materials of all sorts, they were 1% high and 2% for 50 bond lengths, and 1% high and 13% for 53 coordination numbers. The index did no better than predicting no change. No formation energy or thermal conductivity was compared.", "properties": {"Young's modulus": {"bar": "missed, with an error in a change of 31%, against a bar of 22% and 143% for predicting no change", "least_change_taken_as_resolved": "37%"}, "dielectric constant κ": {"bar": "missed, with an error in a change of 23%, against a bar of 15% and 40% for predicting no change", "least_change_taken_as_resolved": "27%"}, "mean bond length": {"bar": "missed, with an error in a change of 2.7% among films, against a bar of 2% and 22% for predicting no change", "least_change_taken_as_resolved": "4%"}, "mean coordination number": {"bar": "missed, with an error in a change of 13% (15% among films), against a bar of 10% and 69% for predicting no change", "least_change_taken_as_resolved": "17%"}}, "failed": {"refractive index": "an error in a change of 76%, against a bar of 3.5% and 18% for predicting no change"}}, "atoms_in_the_cell": {"C": 59, "H": 6, "Si": 37}, "density_g_per_cm3": 2.728, "youngs_modulus_gpa": 294.387, "mean_coordination": 3.896, "mean_bond_length_angstrom": 1.856, "formation_energy_ev_per_atom": 0.289, "pressure_gpa": -7.358, "bulk_modulus_gpa": 144.877, "shear_modulus_gpa": 126.745, "hse06_gap_between_levels_at_gamma_ev": 0.34, "failures": ["It gave no response to a field. Its gap in r²SCAN is under 0.25 eV, which is too narrow for a finite field."], "structure_from_the_learned_potential": {"cubic_cell_side_angstrom": 10.22, "positions_angstrom": {"C": [[5.469, 2.198, 8.644], [4.375, 1.462, 8.987], [6.406, 4.856, 9.46], [2.167, 4.081, 4.988], [3.084, 1.734, 8.265], [4.842, 7.69, 9.707], [1.85, 1.075, 9.062], [9.926, 9.272, 1.123], [2.802, 2.12, 1.031], [7.241, 9.639, 0.697], [0.435, 7.167, 4.085], [0.482, 2.149, 6.467], [5.201, 10.106, 2.832], [3.278, 10.079, 0.46], [2.144, 0.924, 0.384], [5.754, 5.581, 6.483], [8.204, 9.553, 3.777], [4.193, 3.831, 7.221], [3.316, 3.232, 0.399], [8.012, 1.73, 5.568], [8.554, 7.381, 6.287], [4.421, 1.896, 5.077], [6.175, 2.439, 1.376], [2.948, 3.94, 9.451], [3.141, 2.257, 2.49], [8.541, 4.215, 7.325], [2.831, 5.365, 9.722], [7.834, 5.057, 10.094], [2.351, 9.837, 4.03], [7.782, 7.1, 1.8], [1.033, 4.631, 2.28], [9.405, 1.8, 0.675], [7.96, 7.325, 9.173], [9.21, 4.725, 4.802], [4.55, 0.315, 9.881], [9.986, 2.923, 10.046], [4.504, 5.385, 7.394], [5.818, 9.959, 6.21], [9.319, 9.993, 8.276], [0.985, 5.598, 6.987], [4.245, 5.331, 2.423], [10.126, 6.095, 9.982], [1.586, 1.115, 5.893], [1.651, 8.112, 9.139], [5.956, 7.62, 4.41], [4.283, 9.711, 6.645], [0.453, 1.399, 3.461], [2.194, 7.458, 1.582], [6.48, 8.961, 7.227], [8.303, 4.665, 1.322], [1.37, 9.757, 6.495], [5.332, 4.978, 5.095], [1.115, 0.467, 4.531], [3.082, 7.168, 4.725], [0.178, 9.8, 5.529], [5.547, 2.985, 7.398], [8.663, 6.224, 9.639], [8.387, 5.915, 2.14], [2.947, 3.306, 8.077]], "H": [[4.766, 9.133, 2.558], [1.05, 1.823, 8.968], [6.175, 4.576, 4.517], [3.548, 10.025, 1.507], [3.656, 5.958, 7.004], [8.126, 4.824, 4.608]], "Si": [[4.467, 3.589, 1.888], [1.609, 3.145, 3.353], [5.846, 0.551, 1.151], [6.092, 1.621, 5.998], [9.367, 5.699, 6.466], [9.359, 0.784, 6.653], [6.724, 7.803, 0.258], [8.818, 0.109, 10.101], [1.727, 6.007, 5.231], [2.66, 5.635, 1.525], [1.513, 3.717, 6.783], [0.509, 0.729, 1.569], [8.0, 2.684, 1.881], [4.735, 5.881, 9.218], [3.991, 3.692, 5.339], [9.914, 5.654, 3.308], [6.722, 4.451, 7.562], [3.364, 1.122, 6.464], [0.638, 7.788, 0.521], [6.5, 3.003, 9.852], [4.697, 6.351, 3.974], [5.028, 9.117, 8.423], [1.052, 9.68, 8.316], [3.111, 8.263, 0.13], [8.33, 8.862, 2.062], [8.221, 8.493, 7.79], [2.957, 8.882, 5.612], [3.785, 0.877, 3.575], [6.568, 7.273, 6.07], [9.137, 3.17, 5.857], [10.183, 4.464, 0.784], [1.381, 6.288, 8.719], [8.699, 1.245, 3.802], [8.641, 3.519, 9.035], [1.998, 8.011, 3.366], [6.311, 9.348, 4.223], [9.399, 8.371, 4.886]]}}, "structure_relaxed_by_dft": {"cubic_cell_side_angstrom": 10.22, "positions_angstrom": {"C": [[5.497, 2.107, 8.595], [4.375, 1.433, 8.969], [6.394, 4.839, 9.457], [2.172, 4.087, 4.988], [3.082, 1.731, 8.276], [4.821, 7.686, 9.712], [1.838, 1.093, 9.078], [9.923, 9.265, 1.121], [2.811, 2.144, 1.018], [7.228, 9.624, 0.685], [0.454, 7.169, 4.094], [0.474, 2.171, 6.483], [5.205, 10.103, 2.837], [3.254, 10.099, 0.494], [2.127, 0.952, 0.396], [5.757, 5.592, 6.475], [8.209, 9.555, 3.768], [4.207, 3.832, 7.211], [3.336, 3.252, 0.409], [8.012, 1.722, 5.557], [8.554, 7.375, 6.288], [4.43, 1.884, 5.062], [6.155, 2.448, 1.354], [2.985, 3.952, 9.433], [3.154, 2.27, 2.493], [8.549, 4.216, 7.326], [2.759, 5.339, 9.731], [7.836, 5.045, 10.098], [2.343, 9.842, 4.026], [7.739, 7.086, 1.818], [1.06, 4.653, 2.303], [9.413, 1.767, 0.668], [7.961, 7.326, 9.177], [9.203, 4.743, 4.799], [4.524, 0.313, 9.916], [9.919, 2.929, 10.139], [4.502, 5.39, 7.385], [5.822, 9.947, 6.182], [9.332, 9.992, 8.275], [0.995, 5.599, 6.986], [4.287, 5.354, 2.39], [10.128, 6.092, 9.98], [1.584, 1.135, 5.883], [1.66, 8.12, 9.134], [5.999, 7.613, 4.396], [4.289, 9.693, 6.628], [0.451, 1.403, 3.46], [2.195, 7.449, 1.583], [6.485, 8.951, 7.235], [8.294, 4.647, 1.349], [1.38, 9.765, 6.491], [5.355, 4.983, 5.082], [1.105, 0.479, 4.539], [3.107, 7.171, 4.704], [0.171, 9.809, 5.525], [5.56, 2.965, 7.376], [8.652, 6.221, 9.652], [8.375, 5.894, 2.158], [2.978, 3.304, 8.078]], "H": [[4.777, 9.123, 2.551], [1.023, 1.825, 8.95], [6.196, 4.563, 4.507], [3.496, 10.052, 1.552], [3.649, 5.965, 6.993], [8.115, 4.883, 4.63]], "Si": [[4.499, 3.598, 1.883], [1.627, 3.146, 3.355], [5.834, 0.546, 1.15], [6.088, 1.622, 5.998], [9.374, 5.696, 6.476], [9.371, 0.798, 6.658], [6.697, 7.792, 0.254], [8.805, 0.076, 10.092], [1.753, 6.005, 5.236], [2.666, 5.623, 1.536], [1.53, 3.72, 6.781], [0.514, 0.718, 1.588], [7.952, 2.704, 1.896], [4.774, 5.876, 9.212], [4.003, 3.697, 5.329], [9.918, 5.657, 3.316], [6.719, 4.434, 7.547], [3.365, 1.132, 6.457], [0.642, 7.772, 0.524], [6.484, 2.958, 9.805], [4.716, 6.339, 3.953], [5.011, 9.132, 8.414], [1.054, 9.692, 8.323], [3.099, 8.277, 0.142], [8.322, 8.852, 2.058], [8.24, 8.506, 7.792], [2.95, 8.878, 5.605], [3.771, 0.865, 3.566], [6.588, 7.28, 6.109], [9.113, 3.182, 5.849], [10.211, 4.501, 0.826], [1.366, 6.295, 8.712], [8.708, 1.224, 3.817], [8.601, 3.549, 9.046], [2.002, 8.019, 3.357], [6.327, 9.371, 4.213], [9.408, 8.366, 4.888]]}}, "run_times": ["melt and quenches on learned NEPs in LAMMPS, and an anneal on PET-MAD-S 1.6, 6 runs (102 to 103 atoms): 4,833 to 6,690 s each on 4 vCPUs (AMD EPYC).", "r²SCAN+rVV10 relaxation in VASP, 5 runs (102 to 103 atoms): 239 to 985 s each on 16 vCPUs (AMD EPYC, Intel Xeon).", "r²SCAN response to a field in VASP, with no result, 2 runs: 31 to 60 s each on 16 vCPUs (AMD EPYC, Intel Xeon).", "r²SCAN+rVV10 elastic constants in VASP, 5 runs (102 to 103 atoms): 583 to 847 s each on 16 vCPUs (AMD EPYC, Intel Xeon).", "HSE06 levels in VASP, 3 runs (102 to 103 atoms): 104 to 704 s each on 16 vCPUs (AMD EPYC).", "r²SCAN optical spectrum in VASP, 3 runs (102 to 103 atoms): 338 to 948 s each on 16 vCPUs (AMD EPYC).", "r²SCAN response to a field in VASP (103 atoms): 1,594 s on 16 vCPUs (AMD EPYC).", "r²SCAN+rVV10 force constants in VASP (103 atoms): 349 s on 16 vCPUs (Intel Xeon)."]}